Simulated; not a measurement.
{"material": "V₃Si on BP(001)", "family": "semiconductors under one contact", "design": {"semiconductor": "BP", "face": "(001)", "contact": "V3Si"}, "name": "V₃Si on BP(001)", "semiconductor": "BP", "semiconductor_face": "(001)", "contact": "V3Si", "contact_structure": "A15", "contact_space_group": "Pm-3n", "spin": "none, so any magnetic order is left out", "terminating_element": null, "segregated_element": null, "method": "Periodic cells of alternating semiconductor and contact, each with two interfaces and its own orientation of the contact, which takes the strain. The learned potential PET-MAD chose each cell's endings and arrangement. Our DFT code then relaxed all but the semiconductor's middle in r²SCAN (PAW, 480 eV). A barrier joins r²SCAN's Fermi level to the bulk's HSE06 band edges through the electrostatic potential in that middle, with spin–orbit coupling in the valence edge. It and the interface energy are means of the cell's two interfaces. The interface energy is against the bulk semiconductor and the strained contact, whose strain energy is the learned potential's, at the chemical potentials given, which are in the middle of any range that is left free, and against the pure element for any added atoms. That with no reservoir has each cell at the potentials that favour it least, of those that the two crystals allow. A relaxation has settled once its forces are under 0.12 eV/Å and the next step promises under 0.03 eV, or once they are under 0.35 eV/Å and two steps have gained under 0.03 eV.", "check_against_measurements": {"summary": "The calculated electron barriers were compared with 84 published values, for cleanly laid metals and a few silicides on 16 semiconductors, and their difference between two semiconductors under one contact was 0.42 eV off (root mean square), or 0.38 eV without two partly finished cases. Diamond, SiC, GaN and ZnO were then set aside, as their barriers had been 0.6 to 1.2 eV off in separate checks of changing the contact, and on the other eleven it was 0.30 eV off, against 0.58 eV for predicting none, with barriers that were 0.16 eV too low on average, and nearly 0.4 eV on ZnS, ZnTe and CdTe. The difference between two contacts on one III–V crystal was worse than predicting none, and so was that between two nitrides or other such compounds on Si or Ge. On Ge, counting a later comparison, six of the seven contacts that were calculated under 0.35 eV measure 0.49 to 0.60. The ordered alloys, InAs, GaSb, AlSb, AlP, BP, BAs, BeTe, CdSe, the polar faces of CdS, compound contacts on any of these but Si and Ge, hole barriers, interface energies and the effect of changing the face are unchecked.", "properties": {"electron barrier": {"bar": "missed, with an error in a change of 0.42 eV, against a bar of 0.40 and 1.50 for predicting no change, once two partly finished cases are counted", "least_change_taken_as_resolved": "0.45 eV"}}, "failed": {"a barrier's change between two contacts on one III–V crystal": "an error in a change of 0.22 eV, against a bar of 0.40 and 0.17 for predicting no change", "a barrier's change between two nitrides or other such compounds on Si or Ge": "an error in a change of 0.36 eV, against a bar of 0.40 and 0.26 for predicting no change"}}, "notes": ["every interface is clean and at 0 K; the search lets the outer 3 to 4 Å of each crystal mix, which for a reactive metal can take up most or all of the contact, as that may be only 11 Å thick", "the search is short and can miss the lowest arrangement, and the barriers have no image lowering or band bending", "the k-mesh is shifted to leave out the zone's centre, so states at a band's very edge aren't sampled; a negative barrier means that the Fermi level lies in the band, and its size is rough", "VASP supplied the band edges' small steps from the k-mesh to the true extrema, and the spin–orbit shift"], "caution": "Some of these results are doubtful; see the notes after them.", "electron_barrier_eV": 1.09, "hole_barrier_eV": 0.86, "hse06_band_gap_eV": 1.95, "interface_energy_J_per_m2": 1.24, "interface_energy_with_no_reservoir_J_per_m2": 2.08, "values_are": "means over the cells", "cells_without_a_result": 0, "barrier_standard_error_eV": 0.16, "barrier_standard_error_is": "from the difference between a cell's two interfaces", "chemical_potentials_against_the_elements_eV": {"B": -0.48, "P": -0.48, "V": -0.34, "Si": -1.01}, "cells": [{"contact_face": "(110)", "contact_strains_percent": [2.8, -3.1], "area_angstrom2": 61.6, "formula": "B52P58Si12V47", "electron_barrier_eV": 0.98, "hole_barrier_eV": 0.97, "interface_energy_J_per_m2": 1.27, "rough_electron_barriers_at_the_semiconductors_upper_and_lower_faces_from_the_field_in_its_middle_eV": [1.27, 0.69], "k_mesh": [4, 4, 1], "largest_force_eV_per_angstrom": 0.112, "relaxation_settled": true, "thickest_mixed_layer_angstrom": 0.7, "contact_atoms": 59, "contact_atoms_over_3.6_angstrom_from_the_semiconductors": 34, "structure_from_the_learned_potential": {"lattice_angstrom": [[6.409, 0.0, 0.0], [0.0, 9.614, 0.0], [-2.923, 4.012, 33.7]], "species": ["Si", "Si", "Si", "Si", "V", "V", "V", "V", "V", "V", "V", "V", "P", "V", "V", "P", "V", "P", "P", "P", "P", "B", "B", "B", "B", "B", "P", "P", "P", "P", "P", "P", "B", "B", "B", "B", "B", "B", "P", "P", "P", "P", "P", "P", "B", "B", "B", "B", "B", "B", "P", "P", "P", "P", "P", "P", "B", "B", "B", "B", "B", "B", "P", "P", "P", "P", "P", "P", "B", "B", "B", "B", "B", "B", "P", "P", "P", "P", "P", "P", "B", "B", "B", "B", "B", "B", "P", "P", "P", "P", "P", "P", "B", "B", "B", "B", "B", "B", "P", "P", "P", "P", "P", "P", "B", "B", "B", "B", "B", "B", "P", "P", "P", "P", "P", "P", "B", "B", "B", "B", "B", "P", "P", "P", "V", "P", "V", "V", "V", "V", "V", "V", "V", "V", "V", "V", "V", "Si", "Si", "Si", "Si", "V", "V", "V", "V", "V", "V", "V", "V", "V", "V", "V", "V", "Si", "Si", "Si", "Si", "V", "V", "V", "V", "V", "V", "V", "V", "V", "V", "V", "V"], "cartesian_positions_angstrom": [[6.217, 6.426, -13.674], [2.954, 8.755, -13.609], [2.96, 4.097, -13.591], [6.289, 1.616, -13.584], [2.182, 6.419, -12.671], [0.678, 4.108, -12.478], [0.669, 8.634, -12.408], [2.057, 1.534, -12.369], [4.578, 0.388, -12.306], [4.541, 2.8, -12.297], [4.764, 5.178, -12.006], [4.568, 7.56, -11.924], [0.357, 6.373, -11.061], [6.293, 1.58, -10.889], [2.892, 5.068, -10.557], [1.527, 3.189, -10.371], [3.414, 1.611, -10.377], [1.596, 9.492, -10.368], [4.837, 9.311, -10.169], [4.834, 3.516, -10.156], [4.227, 6.701, -9.653], [6.134, 6.437, -9.085], [0.033, 9.611, -9.072], [3.164, 9.587, -9.039], [0.01, 3.212, -9.04], [3.18, 3.224, -9.021], [6.393, 4.838, -7.963], [0.076, 8.002, -7.959], [3.124, 4.79, -7.954], [3.303, 8.028, -7.953], [6.379, 1.601, -7.923], [3.177, 1.588, -7.899], [4.782, 4.812, -6.838], [1.66, 7.96, -6.832], [1.555, 4.821, -6.8], [1.571, 1.604, -6.794], [4.793, 1.605, -6.783], [4.876, 8.05, -6.794], [1.573, 3.21, -5.664], [1.61, 6.401, -5.661], [1.62, -0.022, -5.683], [4.788, 3.223, -5.672], [4.814, 6.417, -5.686], [4.827, 0.007, -5.648], [3.214, -0.001, -4.532], [3.189, 3.208, -4.537], [3.214, 6.409, -4.537], [6.427, -0.003, -4.53], [6.39, 3.207, -4.531], [6.411, 6.41, -4.537], [3.205, 1.602, -3.399], [3.205, 4.807, -3.399], [3.205, 8.012, -3.399], [6.409, 1.602, -3.399], [6.409, 4.807, -3.399], [6.409, 8.012, -3.399], [4.807, 8.012, -2.266], [4.807, 1.602, -2.266], [4.807, 4.807, -2.266], [1.602, 8.012, -2.266], [1.602, 1.602, -2.266], [1.602, 4.807, -2.266], [4.807, 9.614, -1.133], [4.807, 3.205, -1.133], [4.807, 6.409, -1.133], [1.602, 9.614, -1.133], [1.602, 3.205, -1.133], [1.602, 6.409, -1.133], [0.0, 6.409, 0.0], [0.0, 0.0, 0.0], [0.0, 3.205, 0.0], [3.205, 6.409, 0.0], [3.205, 0.0, 0.0], [3.205, 3.205, 0.0], [0.0, 8.012, 1.133], [0.0, 1.602, 1.133], [0.0, 4.807, 1.133], [3.205, 8.012, 1.133], [3.205, 1.602, 1.133], [3.205, 4.807, 1.133], [1.602, 4.807, 2.266], [1.602, 8.012, 2.266], [1.602, 1.602, 2.266], [4.807, 4.807, 2.266], [4.807, 8.012, 2.266], [4.807, 1.602, 2.266], [1.602, 6.409, 3.399], [1.602, 0.0, 3.399], [1.602, 3.205, 3.399], [4.807, 6.409, 3.399], [4.807, 0.0, 3.399], [4.807, 3.205, 3.399], [3.209, 3.204, 4.548], [3.208, 6.407, 4.502], [3.208, 0.003, 4.501], [-0.004, 3.204, 4.565], [-0.004, 6.384, 4.544], [-0.004, 0.025, 4.544], [3.2, 4.838, 5.669], [3.219, 8.011, 5.59], [3.2, 1.571, 5.669], [-0.01, 4.781, 5.748], [-0.001, 8.012, 5.619], [-0.01, 1.626, 5.749], [1.633, 8.011, 6.668], [4.798, 8.012, 6.71], [1.629, 1.598, 6.854], [1.628, 4.811, 6.853], [4.764, 4.824, 6.882], [4.763, 1.584, 6.881], [1.627, 6.504, 7.893], [1.624, 9.517, 7.892], [4.323, 3.203, 7.981], [4.812, 6.504, 7.956], [4.81, 9.518, 7.956], [1.904, 3.204, 8.016], [0.041, 6.925, 8.966], [0.039, 9.099, 8.966], [3.203, 9.379, 9.009], [3.205, 6.641, 9.011], [4.953, 3.205, 9.819], [3.242, 8.01, 10.468], [0.125, 0.773, 10.49], [0.127, 5.637, 10.494], [0.776, 3.205, 10.533], [3.199, 3.205, 10.632], [2.65, 5.611, 10.923], [2.65, 0.798, 10.921], [0.645, 8.01, 10.97], [4.913, 4.424, 11.856], [4.915, 1.985, 11.856], [4.893, 9.206, 11.95], [4.895, 6.816, 11.953], [2.438, 8.012, 12.701], [0.939, 5.621, 12.71], [0.937, 0.79, 12.707], [2.415, 3.208, 12.772], [0.057, 3.208, 13.491], [3.299, 5.602, 13.512], [3.296, 0.809, 13.506], [0.086, 8.011, 13.535], [4.063, 3.206, 14.338], [4.064, 8.011, 14.333], [5.716, 5.608, 14.34], [5.714, 0.805, 14.333], [1.676, 4.402, 15.171], [1.689, 9.218, 15.165], [1.68, 2.01, 15.164], [1.686, 6.802, 15.173], [4.054, 5.608, 16.03], [4.076, 0.803, 16.011], [5.706, 3.207, 16.012], [5.719, 8.013, 16.029], [3.287, 3.206, 16.844], [3.291, 8.009, 16.834], [0.069, 5.604, 16.836], [0.084, 0.805, 16.826], [0.872, 3.209, 17.658], [0.866, 8.006, 17.656], [2.498, 5.609, 17.662], [2.504, 0.803, 17.615], [4.876, 4.406, 18.503], [4.908, 9.211, 18.484], [4.908, 1.997, 18.496], [4.889, 6.818, 18.507], [0.765, 5.61, 19.334], [0.868, 0.805, 19.309], [2.57, 3.181, 19.36], [2.574, 8.042, 19.335]]}, "structure_relaxed_in_r2scan": {"lattice_angstrom": [[6.409, 0.0, 0.0], [0.0, 9.614, 0.0], [-2.887, 4.009, 33.723]], "species": ["Si", "Si", "Si", "Si", "V", "V", "V", "V", "V", "V", "V", "V", "P", "V", "V", "P", "V", "P", "P", "P", "P", "B", "B", "B", "B", "B", "P", "P", "P", "P", "P", "P", "B", "B", "B", "B", "B", "B", "P", "P", "P", "P", "P", "P", "B", "B", "B", "B", "B", "B", "P", "P", "P", "P", "P", "P", "B", "B", "B", "B", "B", "B", "P", "P", "P", "P", "P", "P", "B", "B", "B", "B", "B", "B", "P", "P", "P", "P", "P", "P", "B", "B", "B", "B", "B", "B", "P", "P", "P", "P", "P", "P", "B", "B", "B", "B", "B", "B", "P", "P", "P", "P", "P", "P", "B", "B", "B", "B", "B", "B", "P", "P", "P", "P", "P", "P", "B", "B", "B", "B", "B", "P", "P", "P", "V", "P", "V", "V", "V", "V", "V", "V", "V", "V", "V", "V", "V", "Si", "Si", "Si", "Si", "V", "V", "V", "V", "V", "V", "V", "V", "V", "V", "V", "V", "Si", "Si", "Si", "Si", "V", "V", "V", "V", "V", "V", "V", "V", "V", "V", "V", "V"], "cartesian_positions_angstrom": [[6.168, 6.434, -13.713], [2.904, 8.768, -13.639], [2.918, 4.079, -13.614], [6.234, 1.625, -13.613], [2.148, 6.4, -12.68], [0.625, 4.086, -12.496], [0.62, 8.657, -12.458], [2.019, 1.509, -12.401], [4.537, 0.401, -12.305], [4.505, 2.799, -12.288], [4.75, 5.18, -12.041], [4.532, 7.562, -11.932], [0.304, 6.388, -11.071], [6.309, 1.568, -10.904], [2.932, 5.002, -10.58], [1.47, 3.222, -10.385], [3.366, 1.649, -10.371], [1.604, 9.468, -10.376], [4.823, 9.327, -10.164], [4.871, 3.512, -10.159], [4.268, 6.68, -9.698], [6.159, 6.434, -9.09], [0.043, 9.61, -9.074], [3.173, 9.571, -9.034], [0.019, 3.232, -9.023], [3.216, 3.226, -8.989], [6.397, 4.847, -7.945], [0.067, 8.004, -7.961], [3.13, 4.806, -7.955], [3.299, 7.998, -7.965], [6.385, 1.6, -7.93], [3.182, 1.569, -7.9], [4.782, 4.82, -6.834], [1.654, 7.962, -6.836], [1.565, 4.814, -6.795], [1.577, 1.596, -6.798], [4.796, 1.603, -6.789], [4.868, 8.043, -6.8], [1.578, 3.205, -5.669], [1.611, 6.402, -5.664], [1.62, -0.023, -5.686], [4.787, 3.22, -5.676], [4.816, 6.418, -5.685], [4.824, 0.005, -5.655], [3.212, -0.002, -4.535], [3.19, 3.207, -4.538], [3.213, 6.411, -4.537], [6.425, -0.004, -4.533], [6.393, 3.205, -4.533], [6.412, 6.41, -4.536], [3.205, 1.602, -3.399], [3.205, 4.807, -3.399], [3.205, 8.012, -3.399], [6.409, 1.602, -3.399], [6.409, 4.807, -3.399], [6.409, 8.012, -3.399], [4.807, 8.012, -2.266], [4.807, 1.602, -2.266], [4.807, 4.807, -2.266], [1.602, 8.012, -2.266], [1.602, 1.602, -2.266], [1.602, 4.807, -2.266], [4.807, 9.614, -1.133], [4.807, 3.205, -1.133], [4.807, 6.409, -1.133], [1.602, 9.614, -1.133], [1.602, 3.205, -1.133], [1.602, 6.409, -1.133], [0.0, 6.409, 0.0], [0.0, 0.0, 0.0], [0.0, 3.205, 0.0], [3.205, 6.409, 0.0], [3.205, 0.0, 0.0], [3.205, 3.205, 0.0], [0.0, 8.012, 1.133], [0.0, 1.602, 1.133], [0.0, 4.807, 1.133], [3.205, 8.012, 1.133], [3.205, 1.602, 1.133], [3.205, 4.807, 1.133], [1.602, 4.807, 2.266], [1.602, 8.012, 2.266], [1.602, 1.602, 2.266], [4.807, 4.807, 2.266], [4.807, 8.012, 2.266], [4.807, 1.602, 2.266], [1.602, 6.409, 3.399], [1.602, 0.0, 3.399], [1.602, 3.205, 3.399], [4.807, 6.409, 3.399], [4.807, 0.0, 3.399], [4.807, 3.205, 3.399], [3.209, 3.204, 4.558], [3.209, 6.404, 4.501], [3.209, 0.005, 4.501], [-0.004, 3.204, 4.578], [-0.005, 6.381, 4.534], [-0.005, 0.028, 4.534], [3.201, 4.844, 5.679], [3.217, 8.012, 5.581], [3.202, 1.565, 5.679], [-0.008, 4.794, 5.755], [-0.002, 8.011, 5.582], [-0.007, 1.615, 5.755], [1.608, 8.012, 6.633], [4.816, 8.011, 6.679], [1.636, 1.588, 6.87], [1.635, 4.821, 6.87], [4.762, 4.837, 6.902], [4.762, 1.571, 6.903], [1.614, 6.536, 7.89], [1.615, 9.487, 7.89], [4.353, 3.205, 7.98], [4.812, 6.54, 7.956], [4.812, 9.482, 7.957], [1.898, 3.205, 8.01], [0.04, 6.974, 8.968], [0.041, 9.049, 8.968], [3.195, 9.028, 8.935], [3.195, 6.992, 8.935], [4.945, 3.204, 9.845], [3.242, 8.011, 10.613], [0.129, 0.746, 10.505], [0.132, 5.66, 10.505], [0.796, 3.205, 10.543], [3.198, 3.206, 10.651], [2.636, 5.63, 10.94], [2.632, 0.779, 10.944], [0.628, 8.011, 11.014], [4.899, 4.431, 11.86], [4.9, 1.982, 11.856], [4.896, 9.207, 12.009], [4.898, 6.813, 12.008], [2.415, 8.012, 12.78], [0.933, 5.619, 12.717], [0.936, 0.79, 12.714], [2.429, 3.203, 12.78], [0.056, 3.206, 13.516], [3.288, 5.598, 13.542], [3.287, 0.814, 13.537], [0.074, 8.014, 13.591], [4.087, 3.206, 14.332], [4.063, 8.01, 14.35], [5.708, 5.593, 14.345], [5.7, 0.82, 14.344], [1.671, 4.405, 15.158], [1.682, 9.221, 15.172], [1.674, 2.01, 15.153], [1.678, 6.802, 15.178], [4.053, 5.619, 16.07], [4.065, 0.796, 16.046], [5.703, 3.214, 16.039], [5.719, 8.019, 16.072], [3.279, 3.203, 16.834], [3.286, 8.018, 16.842], [0.076, 5.605, 16.841], [0.074, 0.812, 16.823], [0.87, 3.204, 17.657], [0.854, 8.002, 17.658], [2.509, 5.6, 17.64], [2.496, 0.806, 17.635], [4.866, 4.412, 18.514], [4.911, 9.209, 18.53], [4.894, 1.997, 18.524], [4.875, 6.809, 18.518], [0.814, 5.609, 19.321], [0.87, 0.81, 19.31], [2.533, 3.185, 19.347], [2.532, 8.049, 19.325]]}}, {"contact_face": "(100)", "contact_strains_percent": [-3.1, -3.1], "area_angstrom2": 41.1, "formula": "B34P40Si12V40", "electron_barrier_eV": 1.2, "hole_barrier_eV": 0.75, "interface_energy_J_per_m2": 1.21, "rough_electron_barriers_at_the_semiconductors_upper_and_lower_faces_from_the_field_in_its_middle_eV": [1.31, 1.09], "k_mesh": [4, 4, 1], "largest_force_eV_per_angstrom": 0.106, "relaxation_settled": true, "thickest_mixed_layer_angstrom": 0.3, "contact_atoms": 52, "contact_atoms_over_3.6_angstrom_from_the_semiconductors": 34, "structure_from_the_learned_potential": {"lattice_angstrom": [[6.409, 0.0, 0.0], [0.0, 6.409, 0.0], [1.858, -0.647, 36.866]], "species": ["V", "V", "Si", "Si", "V", "V", "V", "V", "V", "V", "P", "P", "P", "P", "V", "B", "B", "B", "P", "P", "P", "P", "B", "B", "B", "B", "P", "P", "P", "P", "B", "B", "B", "B", "P", "P", "P", "P", "B", "B", "B", "B", "P", "P", "P", "P", "B", "B", "B", "B", "P", "P", "P", "P", "B", "B", "B", "B", "P", "P", "P", "P", "B", "B", "B", "B", "P", "P", "P", "P", "B", "B", "B", "B", "P", "P", "P", "P", "B", "B", "B", "V", "P", "P", "P", "P", "V", "V", "V", "V", "V", "V", "Si", "Si", "V", "V", "V", "V", "V", "V", "Si", "Si", "V", "V", "V", "V", "V", "V", "Si", "Si", "V", "V", "V", "V", "V", "V", "Si", "Si", "V", "V", "V", "V", "V", "V", "Si", "Si"], "cartesian_positions_angstrom": [[3.52, 1.031, -13.626], [0.307, 4.254, -13.602], [5.179, 2.599, -12.642], [1.936, 5.814, -12.576], [5.903, 0.23, -12.532], [2.713, 3.44, -12.512], [4.321, 5.026, -12.464], [1.133, 1.825, -12.376], [3.43, 1.138, -11.242], [0.038, 4.402, -10.885], [4.306, 3.34, -10.592], [1.392, 0.049, -10.41], [1.713, 2.994, -10.263], [4.881, 6.126, -10.27], [6.106, 1.733, -10.251], [3.153, 6.413, -9.153], [3.16, 3.201, -8.999], [0.142, 3.248, -8.905], [3.169, 4.835, -7.974], [3.224, 1.58, -7.936], [6.396, 1.592, -7.927], [0.035, 4.832, -7.936], [4.796, 4.812, -6.843], [1.609, 1.585, -6.811], [4.805, 1.592, -6.788], [1.617, 4.833, -6.788], [1.607, 0.006, -5.653], [1.608, 3.204, -5.678], [4.813, -0.01, -5.669], [4.795, 3.209, -5.681], [3.203, 3.205, -4.533], [3.211, -0.0, -4.529], [6.407, 3.208, -4.545], [6.411, -0.002, -4.53], [3.205, 4.807, -3.399], [3.205, 1.602, -3.399], [6.409, 4.807, -3.399], [6.409, 1.602, -3.399], [4.807, 1.602, -2.266], [4.807, 4.807, -2.266], [1.602, 1.602, -2.266], [1.602, 4.807, -2.266], [4.807, 3.205, -1.133], [4.807, 0.0, -1.133], [1.602, 3.205, -1.133], [1.602, 0.0, -1.133], [0.0, 0.0, 0.0], [0.0, 3.205, 0.0], [3.205, 0.0, 0.0], [3.205, 3.205, 0.0], [0.0, 1.602, 1.133], [0.0, 4.807, 1.133], [3.205, 1.602, 1.133], [3.205, 4.807, 1.133], [1.602, 4.807, 2.266], [1.602, 1.602, 2.266], [4.807, 4.807, 2.266], [4.807, 1.602, 2.266], [1.602, 0.0, 3.399], [1.602, 3.205, 3.399], [4.807, 0.0, 3.399], [4.807, 3.205, 3.399], [3.202, 3.204, 4.54], [3.2, 0.003, 4.532], [0.004, 3.205, 4.533], [0.004, 0.0, 4.534], [3.199, 4.815, 5.669], [3.198, 1.596, 5.676], [-0.004, 4.804, 5.668], [0.014, 1.605, 5.666], [4.821, 1.607, 6.775], [1.599, 4.803, 6.806], [4.802, 4.814, 6.807], [1.603, 1.599, 6.844], [4.759, 3.192, 7.902], [4.825, 0.028, 7.92], [1.62, 3.228, 7.972], [1.586, 6.376, 7.961], [-0.004, 3.21, 8.977], [3.215, 6.382, 8.994], [6.411, 6.389, 9.12], [4.599, 2.953, 10.236], [0.239, 1.712, 10.24], [3.439, 4.977, 10.288], [6.416, 4.685, 10.346], [3.03, 1.179, 10.546], [2.003, 3.345, 10.912], [5.22, 0.266, 11.208], [4.608, 4.396, 12.374], [1.375, 1.196, 12.431], [2.969, 5.993, 12.485], [6.175, 2.764, 12.49], [0.614, 5.215, 12.59], [3.8, 2.038, 12.611], [2.157, 3.581, 13.587], [5.376, 0.383, 13.6], [4.571, 2.786, 14.875], [1.364, 5.984, 14.888], [2.982, 1.196, 14.85], [6.196, 4.404, 14.851], [0.57, 1.982, 14.82], [3.772, 5.183, 14.803], [2.168, 3.587, 16.004], [5.371, 0.38, 16.02], [2.992, 5.973, 17.217], [6.192, 2.772, 17.223], [1.354, 1.201, 17.222], [4.556, 4.408, 17.22], [3.77, 1.987, 17.231], [0.568, 5.188, 17.239], [2.17, 3.587, 18.425], [5.374, 0.384, 18.424], [4.553, 2.77, 19.625], [1.355, 5.977, 19.621], [2.992, 1.204, 19.623], [6.191, 4.406, 19.626], [0.568, 1.988, 19.613], [3.768, 5.189, 19.614], [2.17, 3.589, 20.846], [5.372, 0.387, 20.823], [2.99, 5.971, 22.008], [6.184, 2.776, 21.987], [1.372, 1.185, 21.962], [4.562, 4.398, 21.975], [3.765, 1.987, 22.043], [0.564, 5.188, 22.024]]}, "structure_relaxed_in_r2scan": {"lattice_angstrom": [[6.409, 0.0, 0.0], [0.0, 6.409, 0.0], [1.853, -0.644, 36.922]], "species": ["V", "V", "Si", "Si", "V", "V", "V", "V", "V", "V", "P", "P", "P", "P", "V", "B", "B", "B", "P", "P", "P", "P", "B", "B", "B", "B", "P", "P", "P", "P", "B", "B", "B", "B", "P", "P", "P", "P", "B", "B", "B", "B", "P", "P", "P", "P", "B", "B", "B", "B", "P", "P", "P", "P", "B", "B", "B", "B", "P", "P", "P", "P", "B", "B", "B", "B", "P", "P", "P", "P", "B", "B", "B", "B", "P", "P", "P", "P", "B", "B", "B", "V", "P", "P", "P", "P", "V", "V", "V", "V", "V", "V", "Si", "Si", "V", "V", "V", "V", "V", "V", "Si", "Si", "V", "V", "V", "V", "V", "V", "Si", "Si", "V", "V", "V", "V", "V", "V", "Si", "Si", "V", "V", "V", "V", "V", "V", "Si", "Si"], "cartesian_positions_angstrom": [[3.569, 1.0, -13.611], [0.341, 4.246, -13.593], [5.188, 2.606, -12.647], [1.96, 5.811, -12.566], [5.909, 0.253, -12.532], [2.763, 3.449, -12.5], [4.368, 5.015, -12.444], [1.158, 1.829, -12.357], [3.439, 1.138, -11.258], [0.084, 4.438, -10.795], [4.333, 3.343, -10.531], [1.438, 0.057, -10.348], [1.752, 3.022, -10.259], [4.899, 6.151, -10.254], [6.166, 1.743, -10.267], [3.164, 6.424, -9.149], [3.174, 3.22, -8.978], [0.114, 3.204, -8.884], [3.174, 4.848, -7.956], [3.222, 1.583, -7.931], [6.373, 1.53, -7.926], [0.035, 4.844, -7.982], [4.808, 4.819, -6.851], [1.597, 1.589, -6.816], [4.799, 1.587, -6.781], [1.605, 4.832, -6.803], [1.599, 0.003, -5.661], [1.603, 3.204, -5.684], [4.808, -0.011, -5.666], [4.8, 3.211, -5.688], [3.203, 3.209, -4.54], [3.204, -0.006, -4.532], [6.406, 3.209, -4.548], [6.407, -0.001, -4.53], [3.205, 4.807, -3.399], [3.205, 1.602, -3.399], [6.409, 4.807, -3.399], [6.409, 1.602, -3.399], [4.807, 1.602, -2.266], [4.807, 4.807, -2.266], [1.602, 1.602, -2.266], [1.602, 4.807, -2.266], [4.807, 3.205, -1.133], [4.807, 0.0, -1.133], [1.602, 3.205, -1.133], [1.602, 0.0, -1.133], [0.0, 0.0, 0.0], [0.0, 3.205, 0.0], [3.205, 0.0, 0.0], [3.205, 3.205, 0.0], [0.0, 1.602, 1.133], [0.0, 4.807, 1.133], [3.205, 1.602, 1.133], [3.205, 4.807, 1.133], [1.602, 4.807, 2.266], [1.602, 1.602, 2.266], [4.807, 4.807, 2.266], [4.807, 1.602, 2.266], [1.602, 0.0, 3.399], [1.602, 3.205, 3.399], [4.807, 0.0, 3.399], [4.807, 3.205, 3.399], [3.198, 3.207, 4.542], [3.19, 0.004, 4.527], [0.002, 3.206, 4.532], [0.007, 0.001, 4.538], [3.184, 4.824, 5.667], [3.187, 1.595, 5.676], [-0.007, 4.801, 5.671], [0.011, 1.612, 5.672], [4.807, 1.604, 6.762], [1.586, 4.79, 6.816], [4.787, 4.827, 6.786], [1.594, 1.617, 6.857], [4.683, 3.204, 7.864], [4.82, 0.033, 7.92], [1.632, 3.233, 8.034], [1.573, 6.378, 7.95], [-0.096, 3.211, 8.865], [3.2, 6.377, 8.978], [6.408, 6.392, 9.135], [4.647, 2.95, 10.219], [0.296, 1.751, 10.233], [3.457, 4.967, 10.275], [6.447, 4.632, 10.354], [3.095, 1.143, 10.529], [2.085, 3.326, 10.961], [5.314, 0.255, 11.214], [4.668, 4.397, 12.346], [1.44, 1.192, 12.448], [3.015, 5.981, 12.502], [6.214, 2.748, 12.487], [0.66, 5.207, 12.619], [3.852, 2.018, 12.639], [2.212, 3.577, 13.594], [5.431, 0.384, 13.614], [4.606, 2.768, 14.889], [1.401, 5.971, 14.906], [3.026, 1.191, 14.844], [6.238, 4.392, 14.841], [0.612, 1.973, 14.847], [3.815, 5.173, 14.833], [2.199, 3.58, 16.023], [5.401, 0.379, 16.044], [3.027, 5.954, 17.269], [6.23, 2.747, 17.263], [1.36, 1.203, 17.25], [4.568, 4.406, 17.239], [3.797, 1.978, 17.27], [0.595, 5.179, 17.273], [2.195, 3.58, 18.468], [5.401, 0.365, 18.468], [4.563, 2.753, 19.666], [1.369, 5.965, 19.662], [3.03, 1.214, 19.686], [6.224, 4.412, 19.672], [0.591, 1.982, 19.658], [3.793, 5.184, 19.657], [2.191, 3.588, 20.9], [5.388, 0.392, 20.882], [3.013, 5.958, 22.094], [6.202, 2.771, 22.066], [1.394, 1.191, 22.03], [4.579, 4.398, 22.038], [3.787, 1.983, 22.089], [0.59, 5.181, 22.053]]}}], "notes_on_the_results": {"notes": ["in cells 1 and 2 the two interfaces together are rich in the semiconductor's anions, as the search could choose among a face's endings and add atoms; a real contact with fewer to draw on could have another barrier", "the search could add or remove atoms at the chemical potentials given, as if from a reservoir, and the interface energy includes what that gained; had the two crystals been their only source, with pure elements left over, the same cells would give 2.08 J/m², or less if those elements reacted in turn"]}, "run_times": ["structure search with the learned potential PET-MAD, 2 runs (126 to 169 atoms): 669 to 1,087 s each on 16 vCPUs (AMD EPYC).", "r²SCAN relaxation in our DFT code, 2 runs (126 to 169 atoms): 76 to 137 s each on 16 vCPUs (AMD EPYC).", "r²SCAN single point in our DFT code (169 atoms): 868 s on 16 vCPUs (AMD EPYC).", "r²SCAN single point in our DFT code (126 atoms): 107 s on 16 vCPUs (Intel Xeon)."]}